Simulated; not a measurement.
{"formula": "SrCu2GeS4", "space_group": "C2", "property": "spin–orbit splittings at the band edges", "method": {"name": "r²SCAN with spin–orbit coupling", "program": "dft", "known_error": "In our tests on 11 semiconductors with no atom heavier than tellurium, r²SCAN's split-off energies were typically 5% under the measured ones (in Carrier and Wei, arXiv:cond-mat/0403409), while its gaps are usually too narrow, and its spin splittings have had only one test against measurement (Sakano et al., arXiv:1205.3005)."}, "notes": ["The bands, and so the gap, were made self-consistent with spin–orbit coupling, with no atom moved.", "Coordinates of k are in the reciprocal axes of the conventional cell.", "The remaining notes are on the crystal's structure and ground state.", "r²SCAN puts Cu's and Ag's filled d levels too high, so such a compound's gap is typically 0.6 to 1.1 eV too narrow, and can close."], "caution": "Some of these results are doubtful; see the notes after them.", "values": {"r²SCAN_gap_without_the_coupling_eV": 1.19, "r²SCAN_gap_with_the_coupling_eV": 1.19, "valence_top_at": "zone-boundary point k = (1, 0, 0)", "conduction_bottom_at": "zone-boundary point k = (1, 0, 0)", "valence_spin_splitting_meV": 0, "valence_spin_splitting_coefficient_α_eV_Å": 0.05, "conduction_spin_splitting_meV": 0, "conduction_spin_splitting_coefficient_α_eV_Å": "under 0.05"}, "measured": ["Measured on Cu2SrGeS4 (trigonal): band gap 2.8 eV."], "structure": {"cell": {"a": 10.274, "b": 6.196, "c": 7.14, "beta": 131.76}, "sites": [["Sr", "2a", 0, 0, 0], ["Cu", "4c", 0.1915, 0.9521, 0.6235], ["Ge", "2b", 0, 0.5046, 0.5], ["S", "4c", 0.1649, 0.7196, 0.8349], ["S", "4c", 0.1693, 0.2846, 0.4922]], "relaxed_in": "r²SCAN", "starting_structure": "a calculated one from the Alexandria database"}, "ground_state": {"method": "r²SCAN", "program": "dft", "energy_above_hull_meV_per_atom": 38, "magnetic_order": "none"}, "notes_on_the_results": {"notes": ["r²SCAN's gap with the coupling, 1.19 eV, is well under HSE06's with spin–orbit coupling, 2.07, which can make the spin splittings many times too large.", "Without the coupling, neither edge is a threefold level that lies clear of the other bands, so no split-off energy is given.", "Spins at the valence edge: the band's two branches lie within 1 meV of each other. Near the zone-boundary point k = (1, 0, 0) they part by 2αk, with a linear coefficient α of 0.05 eV Å along [3 0 1] and under 0.05 across it. The spins point towards the point or away from it, in a radial pattern, one way where k lies roughly along [0 0 1] and the other way where it lies across that. Their component along any one axis makes up at most 78% of their squared length, with each direction of k weighted by its splitting squared. Rashba's pattern makes up 9% of the spins' squared length, with the same weights.", "Spins at the conduction edge: the band's two branches lie within 1 meV of each other. Near the zone-boundary point k = (1, 0, 0) they have no splitting that is linear in k, or one with a coefficient under 0.05 eV Å. The fit gives about 0.032, which is too small to be resolved here.", "The remaining notes are on the crystal's structure and ground state.", "The crystal lies 38 meV per atom above another structure of this formula, one from the Materials Project in space group P3_221."]}, "run_times": {"this_property": ["r²SCAN+SOC single point with band energies (8 atoms, 60 k-points, with a search for the band edges over many further k-points): 29 s on 16 vCPUs (AMD EPYC)."]}}